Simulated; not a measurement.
{"formula": "W2N", "space_group": "P6_3/mmc", "property": "surface energy and work function", "of": {"face": "(1 0 -1 1)", "termination": "N, with W at 0.47 Å beneath it as cut"}, "method": {"name": "r²SCAN on a slab", "program": "dft", "known_error": "In our r²SCAN tests, work functions were 0.2 eV too low on average and up to 0.7 (37 faces of 16 crystals), and five elements' mean surface energies within 21% of measurement; compounds' are untested."}, "notes": ["The surface stress is rough: in our test on one face of a metal, it went from 0.8 to 1.9 N/m with the mesh and the thickness.", "The cut breaks 36.3 W–W (2.84 to 2.85 Å) and 13.2 W–N (2.18 Å) bonds per nm², for the two new faces together.", "The slab is bare and stoichiometric. A learned potential (PET-OMat) chose its cut and starting positions, from which r²SCAN relaxed it. A reconstruction may have been missed, and no other thickness was tried.", "The values leave out spin–orbit coupling."], "structure": {"cell": {"a": 2.85, "c": 10.33}, "sites": [["W", "4f", "1/3", "2/3", 0.6118], ["N", "2c", "1/3", "2/3", 0.25]], "relaxed_in": "r²SCAN", "starting_structure": "a calculated one from the Alexandria database", "slab": {"atoms": 30, "thickness_A": 12.0, "surface_cell": {"a": 2.85, "b": 10.72, "gamma": 82.4}}}, "values": {"surface_energy_J_per_m2": 3.27, "work_function_eV": 4.66, "tensile_surface_stress_averaged_over_directions_N_per_m": 4.8, "outer_atoms_move_out_from_slab_middle_A": {"N": -0.19}}, "ground_state": {"method": "r²SCAN", "program": "dft", "energy_above_hull_meV_per_atom": 72, "magnetic_order": "none"}, "run_times": {"this_property": ["The learned potential PET-OMat, first guess at the structure, which DFT may not use (6 atoms): 10 s on 4 vCPUs (AMD EPYC).", "The learned potential PET-OMat, screening and relaxations of candidate slabs, 3 runs (at most 112 atoms): from 46 s (1 face) to 3.4 min (13 faces) on 16 vCPUs (AMD EPYC), summing to 5.1 min.", "r²SCAN relaxation in a fixed cell, 3 runs (cell with vacuum): from 83 s (30 atoms, 52 k-points, 6 steps) to 6.3 min (24 atoms, 104 k-points, 7 steps) on 16 vCPUs, summing to 12 min.", "r²SCAN single point, 4 runs: from 9 s (12 atoms, 1,463 k-points) to 1.7 min (24 atoms, 209 k-points, cell with vacuum) on 16 vCPUs, summing to 3.2 min.", "r²SCAN single point, 2 runs (6 atoms, 3,078 k-points): 43 to 61 s each on 4 vCPUs (AMD EPYC).", "Together these used 5.6 vCPU-hours.", "These runs were for 3 cuts of its faces together."]}}